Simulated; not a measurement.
{"formula": "Sr4InGe3", "space_group": "Pmm2", "property": "orbital make-up of the electronic states", "method": {"name": "r²SCAN, with Löwdin's projections of the states", "program": "our DFT code", "known_error": "In our tests on 61 crystals, our DFT code and VASP agreed within 0.05 eV on a centre and 1 point on a share nine times in ten, but another choice of orbitals often changes a share by 10 to 60% of itself, and typically moves a centre by 0.1 eV, or by 0.3 for an early metal's d and 0.7 for a metal's p."}, "notes": ["Our DFT code projects the states on free atoms' orbitals, made orthogonal by Löwdin's method, and our own script averages over energy, so counts and shares are approximate.", "A shell's centre is the mean energy of the middle 80% of its filled states, over all its element's atoms, and its marks are the means around their 10% and 90% points. Its count includes its share of the bonds, so a formally empty shell has one too.", "Energies are from the Fermi level, and states are counted down to −17 eV. A shell may have gaps between its marks, so its centre is a mean and needn't be a level. Weight in a distant band can pull a mark far out, and the centre too.", "Densities of states are of both spins, and are converged to about 5%, except beside narrow peaks and in dips. Those at the Fermi level are averaged over about 0.1 eV, so beside a steep edge they take in its tail.", "The rest of the states lies in shells that aren't named, such as most elements' outer s, or in no orbital, as between the atoms. Most metals' empty p shells aren't projected on, so their neighbours' counts and shares take in part of that weight.", "The empty d shell of Sr is projected on for the shares, and not for the counts.", "The d shell of Sr is wide enough to take in part of the neighbours' states, so its weight at the Fermi level can be too high.", "These states are calculated without spin–orbit coupling, which would split In 5p."], "values": {"filled_shells": {"In 5s": {"electrons_per_atom": 1.4, "centre_eV": -5.3, "lower_mark_eV": -8.5, "upper_mark_eV": -2.6}, "In 5p": {"electrons_per_atom": 2.8, "centre_eV": -1.58, "lower_mark_eV": -5.8, "upper_mark_eV": -0.4}, "Ge 4s": {"electrons_per_atom": 1.6, "centre_eV": -8.14, "lower_mark_eV": -10.0, "upper_mark_eV": -4.9}, "Ge 4p": {"electrons_per_atom": 3.6, "centre_eV": -1.96, "lower_mark_eV": -4.7, "upper_mark_eV": -0.8}}, "states_at_the_fermi_level_per_eV_per_atom": 0.23, "mean_states_per_eV_per_atom_in_ranges_from_the_fermi_level": {"−1.5 to 0 eV": 0.58, "−0.3 to 0 eV": 0.24, "0 to 0.3 eV": 0.25, "0 to 1.5 eV": 0.51}, "shares_at_the_fermi_level_percent": {"Sr 4d": 48, "Ge 4p": 23, "In 5p": 21, "Ge 4s": 2, "the rest": 5}, "states_at_the_fermi_level_per_eV_per_atom_of_its_element": {"Sr 4d": 0.22, "In 5s": 0.009, "In 5p": 0.39, "Ge 4s": 0.015, "Ge 4p": 0.14}}, "structure": {"cell": {"a": 4.343, "b": 4.842, "c": 11.672}, "sites": [["Sr", "1a", 0, 0, 0], ["Sr", "1b", 0, 0.5, 0.4846], ["Sr", "1c", 0.5, 0, 0.2644], ["Sr", "1d", 0.5, 0.5, 0.7697], ["In", "1a", 0, 0, 0.6961], ["Ge", "1b", 0, 0.5, 0.1977], ["Ge", "1c", 0.5, 0, 0.549], ["Ge", "1d", 0.5, 0.5, 0.0626]], "relaxed_in": "r²SCAN", "starting_structure": "a calculated one, made by putting other elements into a structure from the Materials Project or the Crystallography Open Database and relaxing it with the learned potential PET-OMat"}, "ground_state": {"method": "r²SCAN", "program": "our DFT code", "energy_above_hull_meV_per_atom": 3, "magnetic_order": "none"}, "notes_on_the_results": {"notes": ["Within 1.5 eV of the Fermi level the density of states, per eV and atom and averaged over about 0.1 eV, is highest (0.91) at −1.10 eV. It stays above half of that from −2.78 to −0.53 eV, which reaches beyond those 1.5 eV. Within 1.5 eV of the Fermi level it is lowest (0.23) at the Fermi level."]}, "run_times": {"this_property": ["Our DFT code, r²SCAN single point with density of states, 2 runs (8 atoms, 192 k-points, 1,260-point k-mesh for the density of states): 41 to 44 s each on 16 vCPUs (AMD EPYC).", "Of these, the runs added for the analysis of the shells (methods run: r²SCAN) used 12 vCPU-minutes.", "Of these, the runs added for the analysis of the Fermi level (methods run: r²SCAN) used 11 vCPU-minutes.", "A calculation may also rest on runs that weren't added for it."]}}